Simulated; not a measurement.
{"formula": "RaAl2(CO3)2(OH)4·3H2O", "space_group": "P-1", "property": "electric field gradients and quadrupole couplings", "method": {"name": "r²SCAN+rVV10", "program": "dft", "known_error": "In our tests on 74 crystals, 83 quadrupole couplings of various elements lay typically 10% from the measured ones, and within 25% four times in five, though small ones can be far off."}, "notes": ["The gradients are for atoms at rest. Vzz is the tensor's principal value of largest size. A coupling is the size of eQVzz/h, for the isotope's tabulated quadrupole moment Q (Stone, IAEA, INDC(NDS)-0833, 2021). A site's number counts its element's sites in the structure's order.", "We haven't compared a gradient at Ra with measurement, so the known error doesn't cover it.", "Our tests had no ²H. Where water or a CH₃, NH₃ or NH₄ group turns, a measured coupling is an average, and can be far smaller.", "The values leave out spin–orbit coupling.", "The remaining notes are on the crystal's structure and ground state.", "Nearly all the compounds of Ra from which the hull is built are copies of like elements' compounds, so a missing competing phase is likelier than usual.", "The gap in r²SCAN+rVV10 is typically 20 to 30% too narrow, by our tests."], "caution": "Some of these results are doubtful; see the notes after them.", "structure": {"cell": {"a": 5.656, "b": 9.619, "c": 10.305, "alpha": 115.4, "beta": 94.81, "gamma": 93.17}, "sites": [["Ra", "2i", 0.2264, 0.1403, 0.6669], ["Al", "1a", 0, 0, 0], ["Al", "1c", 0, 0.5, 0], ["Al", "1d", 0.5, 0, 0], ["Al", "1e", 0.5, 0.5, 0], ["H", "2i", 0.0508, 0.2188, 0.3995], ["H", "2i", 0.0953, 0.5238, 0.7068], ["H", "2i", 0.159, 0.742, 0.5021], ["H", "2i", 0.2038, 0.7897, 0.8076], ["H", "2i", 0.2467, 0.4227, 0.4123], ["H", "2i", 0.2357, 0.2834, -0.0006], ["H", "2i", 0.2544, 0.706, 0.9669], ["H", "2i", 0.2952, 0.2119, 0.1669], ["H", "2i", 0.3463, 0.5616, 0.6808], ["H", "2i", 0.4321, 0.3276, 0.4438], ["C", "2i", 0.277, 0.9585, 0.2267], ["C", "2i", 0.3076, 0.5915, 0.2737], ["O", "2i", 0.055, 0.8239, 0.5537], ["O", "2i", 0.07, 0.963, 0.1657], ["O", "2i", 0.0922, 0.5675, 0.2098], ["O", "2i", 0.1829, 0.5794, 0.6624], ["O", "2i", 0.2243, 0.8634, 0.9093], ["O", "2i", 0.2298, 0.3574, 0.9567], ["O", "2i", 0.2594, 0.6255, 1], ["O", "2i", 0.2727, 0.148, 0.0625], ["O", "2i", 0.2927, 0.9419, 0.3429], ["O", "2i", 0.3091, 0.3227, 0.3684], ["O", "2i", 0.3468, 0.6404, 0.4101], ["O", "2i", 0.4696, 0.97, 0.17], ["O", "2i", 0.4891, 0.5649, 0.2014]], "relaxed_in": "r²SCAN+rVV10", "starting_structure": "a guess, made by putting other elements into another crystal's structure, with its cell estimated from like compounds, by learned potentials and a fit to DFT's volumes"}, "values": {"sites": {"Ra": {"Vzz_1e21_V_per_m2": 9.7, "asymmetry": 0.97}, "Al1": {"Vzz_1e21_V_per_m2": 0.76, "asymmetry": 0.84, "Vzz_axis": "at 86° to its shortest bond (to O)", "isotope": "27Al", "quadrupole_coupling_size_MHz": 2.68, "highest_NQR_line_MHz": 0.728}, "Al2": {"Vzz_1e21_V_per_m2": 2.49, "asymmetry": 0.51, "Vzz_axis": "towards a neighbouring O", "isotope": "27Al", "quadrupole_coupling_size_MHz": 8.84, "highest_NQR_line_MHz": 2.54}, "Al3": {"Vzz_1e21_V_per_m2": 1.06, "asymmetry": 0.79, "Vzz_axis": "at 89° to its shortest bond (to O)", "isotope": "27Al", "quadrupole_coupling_size_MHz": 3.76, "highest_NQR_line_MHz": 1.03}, "Al4": {"Vzz_1e21_V_per_m2": 1.03, "asymmetry": 0.69, "Vzz_axis": "towards a neighbouring O", "isotope": "27Al", "quadrupole_coupling_size_MHz": 3.65, "highest_NQR_line_MHz": 1.02}, "H1": {"Vzz_1e21_V_per_m2": 3.66, "asymmetry": 0.1, "isotope": "2H", "quadrupole_coupling_size_MHz": 0.253, "highest_NQR_line_MHz": 0.196}, "H2": {"Vzz_1e21_V_per_m2": 3.5, "asymmetry": 0.13, "isotope": "2H", "quadrupole_coupling_size_MHz": 0.242, "highest_NQR_line_MHz": 0.189}, "H3": {"Vzz_1e21_V_per_m2": 2.76, "asymmetry": 0.12, "isotope": "2H", "quadrupole_coupling_size_MHz": 0.191, "highest_NQR_line_MHz": 0.148}, "H4": {"Vzz_1e21_V_per_m2": 3.75, "asymmetry": 0.06, "isotope": "2H", "quadrupole_coupling_size_MHz": 0.259, "highest_NQR_line_MHz": 0.199}, "H5": {"Vzz_1e21_V_per_m2": 3.9, "asymmetry": 0.12, "isotope": "2H", "quadrupole_coupling_size_MHz": 0.269, "highest_NQR_line_MHz": 0.21}, "H6": {"Vzz_1e21_V_per_m2": 3.19, "asymmetry": 0.02, "isotope": "2H", "quadrupole_coupling_size_MHz": 0.221, "highest_NQR_line_MHz": 0.166}, "H7": {"Vzz_1e21_V_per_m2": 3.77, "asymmetry": 0.05, "isotope": "2H", "quadrupole_coupling_size_MHz": 0.26, "highest_NQR_line_MHz": 0.199}, "H8": {"Vzz_1e21_V_per_m2": 3.62, "asymmetry": 0.02, "isotope": "2H", "quadrupole_coupling_size_MHz": 0.25, "highest_NQR_line_MHz": 0.189}, "H9": {"Vzz_1e21_V_per_m2": 4.18, "asymmetry": 0.08, "isotope": "2H", "quadrupole_coupling_size_MHz": 0.289, "highest_NQR_line_MHz": 0.223}, "H10": {"Vzz_1e21_V_per_m2": 3.39, "asymmetry": 0.12, "isotope": "2H", "quadrupole_coupling_size_MHz": 0.234, "highest_NQR_line_MHz": 0.182}, "C1": {"Vzz_1e21_V_per_m2": 2.74, "asymmetry": 0.4}, "C2": {"Vzz_1e21_V_per_m2": 2.78, "asymmetry": 0.3}, "O1": {"Vzz_1e21_V_per_m2": -11.9, "asymmetry": 0.9, "isotope": "17O", "quadrupole_coupling_size_MHz": 7.39, "highest_NQR_line_MHz": 1.99}, "O2": {"Vzz_1e21_V_per_m2": 12.8, "asymmetry": 0.53, "isotope": "17O", "quadrupole_coupling_size_MHz": 7.94, "highest_NQR_line_MHz": 2.27}, "O3": {"Vzz_1e21_V_per_m2": 12.6, "asymmetry": 0.59, "isotope": "17O", "quadrupole_coupling_size_MHz": 7.79, "highest_NQR_line_MHz": 2.21}, "O4": {"Vzz_1e21_V_per_m2": -13.8, "asymmetry": 0.86, "isotope": "17O", "quadrupole_coupling_size_MHz": 8.56, "highest_NQR_line_MHz": 2.32}, "O5": {"Vzz_1e21_V_per_m2": 11.2, "asymmetry": 0.49, "isotope": "17O", "quadrupole_coupling_size_MHz": 6.94, "highest_NQR_line_MHz": 2.0}, "O6": {"Vzz_1e21_V_per_m2": 9.75, "asymmetry": 0.52, "isotope": "17O", "quadrupole_coupling_size_MHz": 6.03, "highest_NQR_line_MHz": 1.73}, "O7": {"Vzz_1e21_V_per_m2": 11.7, "asymmetry": 0.68, "isotope": "17O", "quadrupole_coupling_size_MHz": 7.23, "highest_NQR_line_MHz": 2.02}, "O8": {"Vzz_1e21_V_per_m2": 10.7, "asymmetry": 0.3, "isotope": "17O", "quadrupole_coupling_size_MHz": 6.62, "highest_NQR_line_MHz": 1.95}, "O9": {"Vzz_1e21_V_per_m2": -11.9, "asymmetry": 0.93, "isotope": "17O", "quadrupole_coupling_size_MHz": 7.36, "highest_NQR_line_MHz": 1.97}, "O10": {"Vzz_1e21_V_per_m2": -13.6, "asymmetry": 0.78, "isotope": "17O", "quadrupole_coupling_size_MHz": 8.42, "highest_NQR_line_MHz": 2.31}, "O11": {"Vzz_1e21_V_per_m2": 11.8, "asymmetry": 0.98, "isotope": "17O", "quadrupole_coupling_size_MHz": 7.33, "highest_NQR_line_MHz": 1.94}, "O12": {"Vzz_1e21_V_per_m2": 13.0, "asymmetry": 0.51, "isotope": "17O", "quadrupole_coupling_size_MHz": 8.03, "highest_NQR_line_MHz": 2.3}, "O13": {"Vzz_1e21_V_per_m2": 12.6, "asymmetry": 0.69, "isotope": "17O", "quadrupole_coupling_size_MHz": 7.82, "highest_NQR_line_MHz": 2.18}}}, "ground_state": {"method": "r²SCAN+rVV10", "program": "dft", "energy_above_hull_meV_per_atom": 0, "magnetic_order": "none"}, "notes_on_the_results": {"notes": ["By Löwdin's projections, Al2's p orbital along the axis of Vzz holds 0.41 electrons, and the two across it 0.40 each on average; Al3's p orbital along the axis of Vzz holds 0.41 electrons, and the two across it 0.40 each on average; Al4's p orbital along the axis of Vzz holds 0.43 electrons, and the two across it 0.40 each on average. These counts move charge from anions to cations, so they compare only between sites with like neighbours, and to about 0.03 electron. In our tests an imbalance of under 0.2 electron followed the gradient poorly.", "Where the asymmetry is near 1, Vzz's sign and axis say little."]}, "run_times": {"this_property": ["r²SCAN+rVV10 single point with electric field gradients (56 atoms, 84 k-points): 48 s on 16 vCPUs (Intel Xeon).", "r²SCAN+rVV10 single point (56 atoms, 84 k-points): 75 s on 16 vCPUs (Intel Xeon).", "Together these used 33 vCPU-minutes."]}}